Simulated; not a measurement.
{"formula": "Ag2MgSiS4", "space_group": "I-42m", "property": "quasiparticle band gap", "method": {"name": "G₀W₀ from r²SCAN with the DFT code's correction for the incomplete basis, without phonons or spin–orbit coupling, but for the values that name the coupling", "program": "The DFT code, with the basis correction from", "known_error": "In our tests on 29 compounds of Ag, G₀W₀ from r²SCAN with the basis correction and the self-energy's diagonal alone missed 16 measured band gaps by 0.2 eV on average (by 7% in the median) and by 0.4 at worst, and was too wide in 4 and too narrow in 12. It lay from 0.27 eV below to 0.70 eV above the 13 measured optical gaps, which excitons can lower, and differed from them by 9% in the median. Spin–orbit coupling was included in those tests."}, "notes": ["For the gap with spin–orbit coupling, each band edge is moved as the coupling moves it in r²SCAN.", "Excitons absorb light below this gap: by some tens of meV in a covalent semiconductor, by up to several tenths of an eV in an oxide, and by 1 to 4 eV where molecular ions or separate groups, such as NO₂⁻ or VO₄³⁻, hold them.", "Coordinates of k are in the reciprocal axes of the conventional cell."], "structure": {"cell": {"a": 5.467, "c": 11.603}, "sites": [["Ag", "4d", 0, 0.5, 0.25], ["Mg", "2a", 0, 0, 0], ["Si", "2b", 0, 0, 0.5], ["S", "8i", 0.2238, 0.2238, 0.3916]], "relaxed_in": "r²SCAN", "starting_structure": "a calculated one, made by putting other elements into a structure from the Materials Project or the Crystallography Open Database and relaxing it with the learned potential PET-OMat"}, "values": {"band_gap_eV": 3.09, "gap_type": "indirect", "valence_top_at": "zone-boundary point k = (0.5, 0.5, 0)", "conduction_bottom_at": "Γ", "least_direct_gap_eV": 3.19, "least_direct_gap_at": "Γ", "numerical_error_eV": 0.25, "quasiparticle_weight_at_valence_top": 0.77, "quasiparticle_weight_at_conduction_bottom": 0.81, "gap_between_the_same_states_in_r²SCAN_eV": 1.98, "gap_between_the_same_states_with_bare_exchange_eV": 9.2, "band_gap_with_spin_orbit_eV": 3.09, "least_direct_gap_with_spin_orbit_eV": 3.17}, "ground_state": {"method": "r²SCAN", "program": "dft", "energy_above_hull_meV_per_atom": 29, "band_gap_eV": 1.98, "magnetic_order": "none"}, "notes_on_the_results": {"notes": ["On 32 k-points, with the screening and the empty bands cut off at 100 eV, G₀W₀'s gap is an unconverged 2.71 eV between the final edge states. Extrapolating the mesh, from 16 and 32 points, changes that by +0.04 eV. The DFT code's own correction for the incomplete basis, taken from two further runs on that finer mesh, one without it and one with it and with the program's own choice of bands and screening cutoff, changes it by +0.34 eV. The numerical error is about ±0.25 eV, mostly from the basis. The basis's share of that error isn't measured for this crystal, but is taken as 40% of the correction, and at least 0.25 eV.", "The compact d levels of Ag converge very slowly with the basis in GW, so where they form a band edge, the gap rests on the DFT code's correction for that basis, and may be off by a few tenths of an eV.", "Spin–orbit coupling changes r²SCAN's gap by under 0.02 eV.", "As is usual, this G₀W₀ takes only the self-energy's diagonal, and linearises the quasiparticle equation. The weights Z are from the runs without the basis correction.", "The DFT code gives the quasiparticle levels and their correction for the basis, and our own scripts extrapolate them in k-points and interpolate them onto a denser mesh of k-points."]}, "run_times": {"this_property": ["G₀W₀@r²SCAN quasiparticle energies with their ground state, 2 runs (8 atoms, 432 bands, 100 eV screening cutoff): 20 s (32 k-points) and 41 s (16 k-points) on 4 vCPUs.", "r²SCAN single point with band energies, 2 runs (8 atoms, 75 k-points): 3 s (bands at 1 k-point) and 5 s (bands at 5 k-points) on 4 vCPUs.", "G₀W₀@r²SCAN quasiparticle energies without the basis correction, with their ground state (8 atoms, 32 k-points, 432 bands, 100 eV screening cutoff): 33 s on 4 vCPUs (Intel Xeon).", "G₀W₀@r²SCAN quasiparticle energies with the basis correction, with their ground state (8 atoms, 32 k-points, 260 bands, 101 eV screening cutoff): 32 s on 4 vCPUs (Intel Xeon).", "r²SCAN+SOC single point with band energies (8 atoms, 75 k-points, with a search for the band edges over many further k-points): 30 s on 4 vCPUs (Intel Xeon 6975P-C).", "Together these used 11 vCPU-minutes."]}}